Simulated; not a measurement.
{"material": "amorphous Sc₁O₀.₉₁N₀.₃₉ on Ge", "family": "amorphous insulators on silicon, germanium and other cubic channels", "design": {"channel": "Ge", "host": "Sc", "guest": null, "share": 0.4, "nitrogen": 0.3}, "what": "one periodic stack of amorphous Sc₁O₀.₉₁N₀.₃₉ and Ge(001), with two interfaces", "formula": "Sc59Ge88N27O64", "method": "A stack is periodic, with two abrupt interfaces on Ge(001), and has no native oxide, interlayer, hydrogen or fixed charge. The insulator has just enough extra anions to take the electrons of the faces' cut bonds. The insulator was melted and quenched between the faces by the learned potential PET-MAD, with every mass set to 25 u, under restraints that keep the channel whole, its back bonds free of anions, the anions apart and the film unpolarised. Then r²SCAN relaxed it for up to about eight steps at one k-point, with the channel's inner planes held, and lined up the two sides by the potentials at their atoms. The insulator's edges are medians over 6 cells of the glass alone, which PET-MAD quenched and r²SCAN relaxed. They are from PBE0 with 1/ε∞ of exact exchange, in one snapshot of PET-MAD's zero-point and 300 K vibrations. The channel's edges are HSE06's at r²SCAN's lattice, with the valence edge raised as spin–orbit coupling raises r²SCAN's. The code is our DFT code, but for the channel's lattice and spin–orbit shift and the glass's ε∞, which are VASP's.", "check_against_measurements": {"summary": "This method failed its check, against internal photoemission from one group on 12 channels and photoemission from seven groups on silicon. Between channels, a change in the insulator's conduction edge over the channel's valence edge was 0.68 eV off (root mean square), where 0.5 was allowed and predicting no change gives 0.70. A change of insulator was 0.69 eV off for electrons, against 0.64, and 0.87 for holes, against 0.92. Without silica, both were about twice as far off as predicting no change. Against internal photoemission, the conduction edges of insulators other than silica lay 0.5 eV too low on silicon, on average, and 0.5 eV too high on germanium. Barriers for holes were 0.7 eV too high on average, and Al₂O₃'s and HfO₂'s on silicon 0.9 to 2.3 eV too high. Nine of the alloy channels weren't compared, SiGe among them. The channel's gap, which the barrier for electrons subtracts, is unchecked, as are the density, the permittivity and the bonds.", "properties": {}}, "caveats": ["The potential feels no long-range field, and it sets where the ions near the interface end up, and so the interface's dipole. Melting eight pairs again in r²SCAN moved their mean barriers by up to 0.7 eV, and the standard errors leave that out.", "A stack has a gap if r²SCAN gives it over 0.3 eV at its one k-point. The others are averaged in, and the mean is unsound if they are the majority.", "By our own rule, a cell is partly crystallised if its cations' strongest Bragg peak is over half a perfect crystal's. Glassy ones have 0.15 to 0.4 of it, and some lie between.", "The hybrid's gaps of these glasses can miss those of real films by about 2 eV either way. Silica's is 9.9 eV against a measured 8.9 (Afanas'ev and Stesmans, 2000)."], "this_stack": {"electron_barrier_ev": 1.928, "hole_barrier_ev": 1.423, "r2scan_gap_at_one_k_point_ev": 0.079}, "mean_of_all_stacks": {"electron_barrier_ev": 1.969, "hole_barrier_ev": 1.381, "percent_with_a_gap": 60.0}, "partly_crystallised": false, "strongest_bragg_peak_of_the_cations": 0.242, "mean_atom_of_the_channel_faces": {"bonds_to_insulator_anions": 1.812, "bonds_to_insulator_cations": 0.188, "bonds_along_the_face": 0.125, "share_with_under_four_bonds": 0.062}, "largest_force_left_ev_angstrom": 0.338, "quench_ps": 13.8, "structure_from_learned_potential": {"lattice_angstrom": [[11.361, 0.0, 0.0], [0.0, 11.361, 0.0], [0.0, 0.0, 31.576]], "sites_fractional": [["Ge", 0.0451, 0.9924, 0.4583], ["Ge", 0.2268, 0.229, 0.4568], ["Ge", 0.9598, 0.4631, 0.4547], ["Ge", 0.2766, 0.7599, 0.4584], ["Ge", 0.4942, 0.9633, 0.4602], ["Ge", 0.7493, 0.2603, 0.4464], ["Ge", 0.5206, 0.554, 0.4464], ["Ge", 0.7363, 0.7311, 0.4483], ["Ge", 0.1164, 0.3653, 0.4097], ["Ge", 0.3844, 0.124, 0.4141], ["Ge", 0.1409, 0.8649, 0.4068], ["Ge", 0.3683, 0.6356, 0.4027], ["Ge", 0.6208, 0.3888, 0.4043], ["Ge", 0.8828, 0.1092, 0.4115], ["Ge", 0.6261, 0.8742, 0.4051], ["Ge", 0.872, 0.6136, 0.4057], ["Ge", 0.9947, 0.2434, 0.3622], ["Ge", 0.2576, 0.0032, 0.3631], ["Ge", 0.001, 0.7473, 0.3626], ["Ge", 0.2436, 0.4955, 0.3629], ["Ge", 0.498, 0.2501, 0.3629], ["Ge", 0.7518, 0.0011, 0.3617], ["Ge", 0.5005, 0.7533, 0.359], ["Ge", 0.7498, 0.5002, 0.3581], ["Ge", 0.125, 0.125, 0.3148], ["Ge", 0.375, 0.375, 0.3148], ["Ge", 0.125, 0.625, 0.3148], ["Ge", 0.375, 0.875, 0.3148], ["Ge", 0.625, 0.125, 0.3148], ["Ge", 0.875, 0.375, 0.3148], ["Ge", 0.625, 0.625, 0.3148], ["Ge", 0.875, 0.875, 0.3148], ["Ge", 0.0, 0.0, 0.2698], ["Ge", 0.25, 0.25, 0.2698], ["Ge", 0.0, 0.5, 0.2698], ["Ge", 0.25, 0.75, 0.2698], ["Ge", 0.5, 0.0, 0.2698], ["Ge", 0.75, 0.25, 0.2698], ["Ge", 0.5, 0.5, 0.2698], ["Ge", 0.75, 0.75, 0.2698], ["Ge", 0.125, 0.375, 0.2249], ["Ge", 0.375, 0.125, 0.2249], ["Ge", 0.125, 0.875, 0.2249], ["Ge", 0.375, 0.625, 0.2249], ["Ge", 0.625, 0.375, 0.2249], ["Ge", 0.875, 0.125, 0.2249], ["Ge", 0.625, 0.875, 0.2249], ["Ge", 0.875, 0.625, 0.2249], ["Ge", 0.0, 0.25, 0.1799], ["Ge", 0.25, 0.0, 0.1799], ["Ge", 0.0, 0.75, 0.1799], ["Ge", 0.25, 0.5, 0.1799], ["Ge", 0.5, 0.25, 0.1799], ["Ge", 0.75, 0.0, 0.1799], ["Ge", 0.5, 0.75, 0.1799], ["Ge", 0.75, 0.5, 0.1799], ["Ge", 0.125, 0.125, 0.1349], ["Ge", 0.375, 0.375, 0.1349], ["Ge", 0.125, 0.625, 0.1349], ["Ge", 0.375, 0.875, 0.1349], ["Ge", 0.625, 0.125, 0.1349], ["Ge", 0.875, 0.375, 0.1349], ["Ge", 0.625, 0.625, 0.1349], ["Ge", 0.875, 0.875, 0.1349], ["Ge", 0.0022, 0.9987, 0.0864], ["Ge", 0.2543, 0.2467, 0.0873], ["Ge", 0.0001, 0.5037, 0.0892], ["Ge", 0.2522, 0.748, 0.0892], ["Ge", 0.4981, 0.002, 0.0887], ["Ge", 0.7578, 0.2443, 0.0906], ["Ge", 0.5057, 0.494, 0.0893], ["Ge", 0.7582, 0.747, 0.0884], ["Ge", 0.1257, 0.3762, 0.0464], ["Ge", 0.3834, 0.1278, 0.0384], ["Ge", 0.1318, 0.8723, 0.0419], ["Ge", 0.3772, 0.6152, 0.0451], ["Ge", 0.6369, 0.3695, 0.0463], ["Ge", 0.8802, 0.1291, 0.0403], ["Ge", 0.6395, 0.8825, 0.0455], ["Ge", 0.8856, 0.6316, 0.0406], ["Ge", 0.9851, 0.284, 0.9973], ["Ge", 0.2795, 0.9714, 0.9952], ["Ge", 0.0333, 0.7374, 0.9909], ["Ge", 0.2397, 0.5035, 0.9989], ["Ge", 0.5586, 0.2137, 0.999], ["Ge", 0.7109, 0.0461, 0.9989], ["Ge", 0.4849, 0.774, 0.0104], ["Ge", 0.7704, 0.4856, 1.0], ["N", 0.1401, 0.6166, 0.9783], ["O", 0.3841, 0.6583, 0.728], ["Sc", 0.0721, 0.458, 0.8477], ["Sc", 0.0162, 0.4763, 0.5669], ["Sc", 0.5611, 0.0446, 0.5647], ["O", 0.989, 0.535, 0.5033], ["N", 0.9646, 0.031, 0.886], ["Sc", 0.295, 0.0376, 0.6329], ["O", 0.1879, 0.528, 0.5808], ["Sc", 0.677, 0.8258, 0.6138], ["Sc", 0.5827, 0.4329, 0.924], ["O", 0.474, 0.0272, 0.889], ["Sc", 0.0126, 0.725, 0.5084], ["O", 0.3517, 0.1223, 0.6901], ["Sc", 0.1159, 0.2488, 0.79], ["N", 0.4038, 0.8739, 0.9793], ["N", 0.9688, 0.5637, 0.8036], ["O", 0.4904, 0.7424, 0.8306], ["O", 0.4953, 0.5429, 0.8843], ["Sc", 0.3538, 0.627, 0.8531], ["O", 0.6647, 0.4228, 0.5619], ["Sc", 0.9634, 0.0095, 0.8159], ["Sc", 0.3176, 0.2134, 0.5515], ["Sc", 0.0298, 0.1135, 0.5367], ["N", 0.5651, 0.2532, 0.9442], ["O", 0.4375, 0.5158, 0.8027], ["Sc", 0.003, 0.1011, 0.7155], ["N", 0.6904, 0.6337, 0.8007], ["Sc", 0.5682, 0.3063, 0.6111], ["O", 0.8355, 0.7892, 0.4877], ["N", 0.9022, 0.9614, 0.6881], ["N", 0.1739, 0.4229, 0.7929], ["N", 0.1909, 0.1075, 0.579], ["Sc", 0.2984, 0.3623, 0.8988], ["O", 0.5854, 0.5359, 0.7196], ["O", 0.5508, 0.6973, 0.6455], ["O", 0.4608, 0.126, 0.6152], ["Sc", 0.8062, 0.2691, 0.5416], ["O", 0.8108, 0.4472, 0.7078], ["N", 0.0103, 0.8038, 0.9378], ["O", 0.4009, 0.0712, 0.5313], ["Sc", 0.0337, 0.1993, 0.8951], ["O", 0.6049, 0.9618, 0.8066], ["Sc", 0.4038, 0.7792, 0.6181], ["Sc", 0.1828, 0.8396, 0.8031], ["O", 0.5138, 0.884, 0.5844], ["N", 0.2728, 0.9411, 0.8534], ["Sc", 0.9292, 0.6995, 0.8478], ["O", 0.2691, 0.2368, 0.7561], ["O", 0.6378, 0.8007, 0.7342], ["Sc", 0.1093, 0.923, 0.8934], ["O", 0.602, 0.2684, 0.6728], ["O", 0.9437, 0.3478, 0.877], ["Sc", 0.5212, 0.6502, 0.7723], ["N", 0.2046, 0.6877, 0.5039], ["O", 0.669, 0.1928, 0.8455], ["Sc", 0.1399, 0.6512, 0.9159], ["Sc", 0.6487, 0.6365, 0.8643], ["Sc", 0.728, 0.9564, 0.7221], ["N", 0.6115, 0.6596, 0.4754], ["O", 0.6617, 0.9888, 0.6584], ["N", 0.0207, 0.9253, 0.5129], ["O", 0.265, 0.3133, 0.5027], ["O", 0.3147, 0.4228, 0.9593], ["Sc", 0.1166, 0.5817, 0.7669], ["Sc", 0.7987, 0.0853, 0.6282], ["O", 0.3482, 0.8893, 0.6642], ["O", 0.8571, 0.1147, 0.5161], ["Sc", 0.3353, 0.1243, 0.8557], ["O", 0.9081, 0.2143, 0.6597], ["N", 0.0363, 0.8397, 0.8398], ["Sc", 0.5757, 0.1348, 0.7919], ["O", 0.8643, 0.6828, 0.7226], ["Sc", 0.1772, 0.5029, 0.6528], ["Sc", 0.8096, 0.2999, 0.8347], ["Sc", 0.2562, 0.9611, 0.5316], ["N", 0.707, 0.4376, 0.8722], ["Sc", 0.8507, 0.469, 0.9144], ["Sc", 0.5886, 0.5757, 0.5893], ["Sc", 0.9439, 0.6456, 0.663], ["O", 0.2974, 0.6458, 0.647], ["O", 0.453, 0.321, 0.5616], ["N", 0.1023, 0.0302, 0.7666], ["Sc", 0.8213, 0.9447, 0.5222], ["N", 0.3831, 0.8616, 0.4857], ["N", 0.7714, 0.783, 0.8695], ["Sc", 0.2909, 0.0556, 0.7517], ["O", 0.1496, 0.3298, 0.6447], ["Sc", 0.6124, 0.1242, 0.9028], ["Sc", 0.34, 0.3987, 0.7673], ["Sc", 0.5338, 0.1105, 0.6785], ["Sc", 0.5389, 0.7748, 0.5256], ["O", 0.0646, 0.2215, 0.9558], ["Sc", 0.7136, 0.8277, 0.8058], ["O", 0.4386, 0.3026, 0.8657], ["O", 0.9543, 0.0477, 0.5983], ["N", 0.1483, 0.1035, 0.4822], ["O", 0.6944, 0.1871, 0.5874], ["O", 0.0031, 0.6841, 0.5669], ["Sc", 0.3046, 0.5542, 0.5304], ["O", 0.6363, 0.1041, 0.733], ["N", 0.1884, 0.2413, 0.8644], ["Sc", 0.4392, 0.5547, 0.6788], ["N", 0.7035, 0.5408, 0.9519], ["O", 0.3314, 0.8814, 0.7607], ["O", 0.9481, 0.1964, 0.8109], ["O", 0.2917, 0.7341, 0.9019], ["N", 0.8453, 0.9206, 0.7753], ["Sc", 0.9563, 0.3778, 0.6853], ["O", 0.2585, 0.8621, 0.5854], ["O", 0.785, 0.7103, 0.6442], ["Sc", 0.9598, 0.8343, 0.7355], ["O", 0.0572, 0.27, 0.7244], ["O", 0.0702, 0.5275, 0.703], ["Sc", 0.2733, 0.7781, 0.7079], ["N", 0.881, 0.3872, 0.9748], ["O", 0.7267, 0.0141, 0.9422], ["O", 0.6592, 0.2428, 0.4936], ["N", 0.9772, 0.2931, 0.5633], ["Sc", 0.0237, 0.9344, 0.6419], ["O", 0.2343, 0.9912, 0.9409], ["O", 0.219, 0.5118, 0.8814], ["O", 0.9862, 0.5782, 0.8911], ["O", 0.3144, 0.4246, 0.699], ["Sc", 0.8547, 0.9023, 0.9119], ["O", 0.5171, 0.4654, 0.6311], ["Sc", 0.2326, 0.2609, 0.695], ["Sc", 0.4357, 0.9143, 0.8147], ["O", 0.6671, 0.7162, 0.5642], ["Sc", 0.6919, 0.6729, 0.6966], ["O", 0.7416, 0.3755, 0.7837], ["N", 0.074, 0.7637, 0.6508], ["O", 0.2272, 0.67, 0.8116], ["O", 0.4417, 0.4907, 0.4914], ["Sc", 0.5544, 0.3715, 0.5161], ["Sc", 0.0512, 0.2037, 0.6167], ["Sc", 0.3647, 0.8951, 0.9111], ["N", 0.4062, 0.0898, 0.799], ["O", 0.9823, 0.4945, 0.6302], ["O", 0.5197, 0.3147, 0.771], ["O", 0.1227, 0.7615, 0.7437], ["Sc", 0.8213, 0.5397, 0.7693], ["O", 0.7422, 0.958, 0.5786], ["O", 0.6042, 0.9509, 0.5052], ["Sc", 0.557, 0.3973, 0.8299], ["Sc", 0.6499, 0.3631, 0.7264], ["Sc", 0.1542, 0.7165, 0.5957], ["O", 0.1283, 0.0744, 0.6665], ["O", 0.8513, 0.358, 0.4757], ["O", 0.4351, 0.6502, 0.562]]}, "structure_after_r2scan": {"lattice_angstrom": [[11.361, 0.0, 0.0], [0.0, 11.361, 0.0], [0.0, 0.0, 31.576]], "sites_fractional": [["Ge", 0.0377, 0.995, 0.4559], ["Ge", 0.2231, 0.2345, 0.4571], ["Ge", 0.9581, 0.4685, 0.4527], ["Ge", 0.2629, 0.7575, 0.4553], ["Ge", 0.4753, 0.96, 0.462], ["Ge", 0.7455, 0.2659, 0.4467], ["Ge", 0.5121, 0.5543, 0.447], ["Ge", 0.7278, 0.7337, 0.4517], ["Ge", 0.1163, 0.3701, 0.4089], ["Ge", 0.3788, 0.1257, 0.4146], ["Ge", 0.1338, 0.8675, 0.4039], ["Ge", 0.3651, 0.6359, 0.4009], ["Ge", 0.6147, 0.3893, 0.404], ["Ge", 0.8742, 0.1106, 0.4111], ["Ge", 0.6184, 0.8769, 0.4072], ["Ge", 0.8657, 0.6201, 0.406], ["Ge", 0.9936, 0.2435, 0.3628], ["Ge", 0.2564, 0.0042, 0.3628], ["Ge", 0.9981, 0.7465, 0.3616], ["Ge", 0.2434, 0.4956, 0.3617], ["Ge", 0.4958, 0.248, 0.3628], ["Ge", 0.7475, 0.9982, 0.3619], ["Ge", 0.5011, 0.7535, 0.3594], ["Ge", 0.7477, 0.4998, 0.3589], ["Ge", 0.125, 0.125, 0.3148], ["Ge", 0.375, 0.375, 0.3148], ["Ge", 0.125, 0.625, 0.3148], ["Ge", 0.375, 0.875, 0.3148], ["Ge", 0.625, 0.125, 0.3148], ["Ge", 0.875, 0.375, 0.3148], ["Ge", 0.625, 0.625, 0.3148], ["Ge", 0.875, 0.875, 0.3148], ["Ge", 0.0, 0.0, 0.2698], ["Ge", 0.25, 0.25, 0.2698], ["Ge", 0.0, 0.5, 0.2698], ["Ge", 0.25, 0.75, 0.2698], ["Ge", 0.5, 0.0, 0.2698], ["Ge", 0.75, 0.25, 0.2698], ["Ge", 0.5, 0.5, 0.2698], ["Ge", 0.75, 0.75, 0.2698], ["Ge", 0.125, 0.375, 0.2249], ["Ge", 0.375, 0.125, 0.2249], ["Ge", 0.125, 0.875, 0.2249], ["Ge", 0.375, 0.625, 0.2249], ["Ge", 0.625, 0.375, 0.2249], ["Ge", 0.875, 0.125, 0.2249], ["Ge", 0.625, 0.875, 0.2249], ["Ge", 0.875, 0.625, 0.2249], ["Ge", 0.0, 0.25, 0.1799], ["Ge", 0.25, 0.0, 0.1799], ["Ge", 0.0, 0.75, 0.1799], ["Ge", 0.25, 0.5, 0.1799], ["Ge", 0.5, 0.25, 0.1799], ["Ge", 0.75, 0.0, 0.1799], ["Ge", 0.5, 0.75, 0.1799], ["Ge", 0.75, 0.5, 0.1799], ["Ge", 0.125, 0.125, 0.1349], ["Ge", 0.375, 0.375, 0.1349], ["Ge", 0.125, 0.625, 0.1349], ["Ge", 0.375, 0.875, 0.1349], ["Ge", 0.625, 0.125, 0.1349], ["Ge", 0.875, 0.375, 0.1349], ["Ge", 0.625, 0.625, 0.1349], ["Ge", 0.875, 0.875, 0.1349], ["Ge", 0.999, 0.0021, 0.0861], ["Ge", 0.252, 0.247, 0.0877], ["Ge", 0.9982, 0.5039, 0.0891], ["Ge", 0.25, 0.7496, 0.0895], ["Ge", 0.4954, 0.0021, 0.0883], ["Ge", 0.7603, 0.2435, 0.0891], ["Ge", 0.5043, 0.495, 0.0899], ["Ge", 0.7551, 0.7485, 0.0889], ["Ge", 0.126, 0.3784, 0.0458], ["Ge", 0.3778, 0.1275, 0.038], ["Ge", 0.1246, 0.8706, 0.0427], ["Ge", 0.3757, 0.6174, 0.0456], ["Ge", 0.6334, 0.3687, 0.047], ["Ge", 0.8861, 0.1339, 0.035], ["Ge", 0.6397, 0.8855, 0.0449], ["Ge", 0.878, 0.6288, 0.041], ["Ge", 0.9949, 0.2994, 0.9898], ["Ge", 0.2686, 0.9703, 0.9959], ["Ge", 0.0222, 0.7368, 0.9924], ["Ge", 0.2356, 0.5118, 0.9998], ["Ge", 0.5522, 0.2155, 0.9998], ["Ge", 0.7043, 0.0515, 0.9985], ["Ge", 0.4752, 0.7844, 0.0135], ["Ge", 0.7645, 0.4818, 0.0], ["N", 0.1262, 0.6142, 0.9794], ["O", 0.3515, 0.6413, 0.7285], ["Sc", 0.0473, 0.4564, 0.846], ["Sc", 0.9988, 0.4742, 0.5655], ["Sc", 0.542, 0.038, 0.5642], ["O", 0.9753, 0.5358, 0.5026], ["N", 0.9374, 0.0237, 0.8881], ["Sc", 0.2693, 0.0271, 0.6316], ["O", 0.1673, 0.5226, 0.5798], ["Sc", 0.646, 0.8239, 0.6174], ["Sc", 0.5553, 0.4376, 0.929], ["O", 0.4484, 0.022, 0.8903], ["Sc", 0.0035, 0.724, 0.5062], ["O", 0.3243, 0.1141, 0.6888], ["Sc", 0.0905, 0.2384, 0.7905], ["N", 0.3922, 0.8738, 0.9795], ["N", 0.9469, 0.5645, 0.8019], ["O", 0.4631, 0.7304, 0.83], ["O", 0.473, 0.5364, 0.8847], ["Sc", 0.3264, 0.6117, 0.8562], ["O", 0.6763, 0.4168, 0.5677], ["Sc", 0.9407, 0.0018, 0.8152], ["Sc", 0.3152, 0.2105, 0.5541], ["Sc", 0.0237, 0.1322, 0.531], ["N", 0.5561, 0.2541, 0.9449], ["O", 0.407, 0.5015, 0.8058], ["Sc", 0.9798, 0.0946, 0.7127], ["N", 0.6642, 0.6293, 0.7935], ["Sc", 0.5564, 0.3039, 0.6114], ["O", 0.8249, 0.7957, 0.4907], ["N", 0.874, 0.9577, 0.6823], ["N", 0.147, 0.417, 0.7902], ["N", 0.1722, 0.1089, 0.5753], ["Sc", 0.2429, 0.342, 0.9081], ["O", 0.5527, 0.5263, 0.72], ["O", 0.5244, 0.6978, 0.6499], ["O", 0.433, 0.1267, 0.6124], ["Sc", 0.7884, 0.261, 0.5449], ["O", 0.786, 0.4558, 0.7021], ["N", 0.9903, 0.799, 0.939], ["O", 0.3827, 0.0674, 0.5299], ["Sc", 0.999, 0.1971, 0.8872], ["O", 0.5823, 0.9572, 0.8084], ["Sc", 0.3823, 0.7679, 0.6177], ["Sc", 0.163, 0.8281, 0.8052], ["O", 0.4916, 0.8792, 0.5858], ["N", 0.2514, 0.9318, 0.8548], ["Sc", 0.9087, 0.699, 0.8459], ["O", 0.2455, 0.2314, 0.7549], ["O", 0.6171, 0.8069, 0.732], ["Sc", 0.0852, 0.9197, 0.8956], ["O", 0.5736, 0.2655, 0.6736], ["O", 0.9138, 0.3528, 0.874], ["Sc", 0.484, 0.6341, 0.7743], ["N", 0.1845, 0.6755, 0.4957], ["O", 0.6286, 0.2014, 0.8458], ["Sc", 0.1144, 0.6445, 0.9168], ["Sc", 0.6241, 0.6266, 0.8587], ["Sc", 0.7046, 0.9568, 0.7205], ["N", 0.605, 0.6557, 0.4769], ["O", 0.6334, 0.9852, 0.6568], ["N", 0.0244, 0.9289, 0.5106], ["O", 0.253, 0.3108, 0.5051], ["O", 0.3095, 0.429, 0.9604], ["Sc", 0.094, 0.5772, 0.7653], ["Sc", 0.7792, 0.0711, 0.6286], ["O", 0.3236, 0.8815, 0.6637], ["O", 0.8448, 0.1129, 0.5147], ["Sc", 0.3068, 0.1184, 0.8567], ["O", 0.883, 0.2077, 0.6556], ["N", 0.0145, 0.8394, 0.8397], ["Sc", 0.5485, 0.1289, 0.7918], ["O", 0.8414, 0.6844, 0.7222], ["Sc", 0.1547, 0.4935, 0.6523], ["Sc", 0.7779, 0.3005, 0.8339], ["Sc", 0.2293, 0.9623, 0.5321], ["N", 0.6775, 0.4373, 0.8705], ["Sc", 0.8257, 0.4718, 0.9122], ["Sc", 0.6419, 0.5683, 0.6053], ["Sc", 0.9177, 0.6312, 0.6652], ["O", 0.2726, 0.6386, 0.6458], ["O", 0.4537, 0.3224, 0.5593], ["N", 0.0776, 0.0298, 0.7639], ["Sc", 0.8314, 0.9462, 0.5299], ["N", 0.3635, 0.8578, 0.4839], ["N", 0.7481, 0.7744, 0.8662], ["Sc", 0.2671, 0.0496, 0.7515], ["O", 0.1175, 0.3222, 0.6445], ["Sc", 0.5855, 0.1205, 0.9032], ["Sc", 0.3126, 0.3937, 0.7659], ["Sc", 0.5056, 0.1066, 0.6776], ["Sc", 0.5133, 0.7655, 0.529], ["O", 0.08, 0.266, 0.9433], ["Sc", 0.6904, 0.8236, 0.8021], ["O", 0.3911, 0.2894, 0.8746], ["O", 0.9302, 0.0348, 0.5923], ["N", 0.1375, 0.1098, 0.4773], ["O", 0.6748, 0.1755, 0.5873], ["O", 0.9907, 0.6894, 0.5645], ["Sc", 0.2844, 0.5538, 0.529], ["O", 0.6035, 0.0979, 0.7319], ["N", 0.1531, 0.2283, 0.8577], ["Sc", 0.4171, 0.5478, 0.6766], ["N", 0.6855, 0.536, 0.9541], ["O", 0.3097, 0.8744, 0.7615], ["O", 0.924, 0.1872, 0.8169], ["O", 0.2661, 0.7253, 0.9025], ["N", 0.8245, 0.92, 0.772], ["Sc", 0.9302, 0.37, 0.6827], ["O", 0.225, 0.8662, 0.5874], ["O", 0.7483, 0.6753, 0.6429], ["Sc", 0.9404, 0.832, 0.7325], ["O", 0.0288, 0.2619, 0.7227], ["O", 0.0431, 0.5201, 0.7012], ["Sc", 0.2541, 0.7738, 0.7096], ["N", 0.8765, 0.3917, 0.9717], ["O", 0.7052, 0.0113, 0.9421], ["O", 0.6573, 0.2632, 0.4947], ["N", 0.9634, 0.2906, 0.5613], ["Sc", 0.0008, 0.9256, 0.6379], ["O", 0.214, 0.986, 0.9424], ["O", 0.19, 0.4968, 0.8842], ["O", 0.9619, 0.5785, 0.8895], ["O", 0.2898, 0.4158, 0.6946], ["Sc", 0.8285, 0.8942, 0.9118], ["O", 0.5153, 0.4686, 0.6301], ["Sc", 0.206, 0.2536, 0.6943], ["Sc", 0.4129, 0.9083, 0.8164], ["O", 0.6368, 0.7039, 0.5679], ["Sc", 0.6654, 0.6643, 0.7023], ["O", 0.7417, 0.3628, 0.7771], ["N", 0.0424, 0.7557, 0.6516], ["O", 0.2012, 0.6583, 0.8131], ["O", 0.4316, 0.4957, 0.4922], ["Sc", 0.5582, 0.3945, 0.5196], ["Sc", 0.0292, 0.1945, 0.6147], ["Sc", 0.3418, 0.8873, 0.9118], ["N", 0.3797, 0.0844, 0.7999], ["O", 0.956, 0.4906, 0.6275], ["O", 0.501, 0.3105, 0.774], ["O", 0.1011, 0.758, 0.7438], ["Sc", 0.8029, 0.5333, 0.7671], ["O", 0.7203, 0.9444, 0.5797], ["O", 0.5774, 0.9475, 0.5066], ["Sc", 0.5111, 0.3769, 0.839], ["Sc", 0.6229, 0.3585, 0.7282], ["Sc", 0.1346, 0.7116, 0.5988], ["O", 0.102, 0.0656, 0.6623], ["O", 0.8554, 0.3587, 0.471], ["O", 0.3866, 0.6686, 0.5593]]}, "definitions": "The barrier for holes is the channel's valence edge less the insulator's, and that for electrons is the insulator's conduction edge less the channel's. By our own rule, the glass's valence edge passes over one filled level for every 20 anions, which in oxides usually puts it 0.2 to 0.7 eV under the highest, and with nitrogen can put it further. Its conduction edge passes over up to as many empty levels that are spread over fewer than ten atoms.", "run_times": ["r²SCAN and HSE06 on the channel's crystal in our DFT code (8 atoms): 44 s on 16 vCPUs (Intel Xeon).", "melt, quench and vibrations of the glass with PET-MAD, 6 runs (106 atoms): 2,208 to 2,354 s each on 4 vCPUs (AMD EPYC).", "r²SCAN relaxation of the glass in our DFT code, 6 runs (106 atoms): 88 to 335 s each on 16 vCPUs (AMD EPYC, Intel Xeon).", "levels of the glass in our DFT code, once with HSE06 and twice with dielectric-dependent PBE0, 6 runs (106 atoms): 229 to 548 s each on 16 vCPUs (AMD EPYC, Intel Xeon).", "melt and quench of the insulator on the channel with PET-MAD, 10 runs (238 atoms): 615 to 1,277 s each on 16 vCPUs (AMD EPYC, Intel Xeon).", "r²SCAN relaxation of the stack in our DFT code, 10 runs (238 atoms): 431 to 887 s each on 16 vCPUs (Intel Xeon)."]}